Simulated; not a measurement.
{"formula": "SrSn5Br12", "space_group": "C2/m", "property": "relaxed structure and formation energy", "method": {"name": "r²SCAN+rVV10", "program": "our DFT code", "known_error": "On layered crystals in our tests, it missed measured formation enthalpies by 0.08 eV per atom and volumes by 1.9% on average. Its competing phases and elements may have used any of our builds. Put on one zero, their energies agreed within 0.13 meV per atom in nine of ten, but about one magnetic run in fifty ended in another state."}, "notes": ["The values with spin–orbit coupling rest on a further run, with no atom moved. All the others leave it out. In our tests on six compounds, our DFT code and VASP differed by 0.01 eV per atom on average in the coupling's effect on the formation energy.", "The hull is built from a list of measured and predicted phases of these elements, in the same method. Most of those were relaxed by a learned potential and then loosely by DFT, which in a few left the potential's cell as it was.", "A label such as Sn1 counts that element's sites, in the structure's order.", "Our list of phases has no other structure of this formula, so none was compared.", "The gap of a halide in r²SCAN+rVV10 is typically 25 to 35% too narrow, by our tests."], "caution": "Some of these results are doubtful; see the notes after them.", "values": {"formation_energy_eV_per_atom": -1.044, "energy_above_hull_meV_per_atom": 53, "cohesive_energy_eV_per_atom": 3.1, "band_gap_eV": 2.23, "density_g_per_cm3": 4.42, "volume_Å3_per_atom": 34.23, "magnetic_order": "none", "formation_energy_with_spin_orbit_eV_per_atom": -1.034, "band_gap_with_spin_orbit_eV": 2.16, "dimensions_of_bonding": 2, "is_polar": false, "nearest_neighbours_Å": {"Sn–Br": 2.99, "Sr–Br": 3.04}, "neighbours": {"Sr": "6 Br at 3.04 Å [SrBr₆ octahedron, angles 86 to 94°]", "Sn1, Sn2 and Sn3": "6 Br at 2.99 to 3.01 Å [SnBr₆ octahedron, angles 86 to 93°]", "Br1 and Br3": "3 Sn at 2.99 to 3.01 Å", "Br2 and Br4": "2 Sn at 2.99 Å and 1 Sr at 3.04 Å"}, "lowest_mixture_of_other_formulas": [{"formula": "SnBr2", "space_group": "Pnma", "share_of_atoms": 0.833, "formation_energy_eV_per_atom": -0.832, "structure_is_from": "the Materials Project"}, {"formula": "SrBr2", "space_group": "P4/n", "share_of_atoms": 0.167, "formation_energy_eV_per_atom": -2.424, "structure_is_from": "the Materials Project"}], "energy_above_that_mixture_meV_per_atom": 53}, "structure": {"cell": {"a": 7.553, "b": 13.082, "c": 12.722, "beta": 101.41}, "sites": [["Sr", "2a", 0, 0, 0], ["Sn", "2d", 0, 0.5, 0.5], ["Sn", "4g", 0, 0.3334, 0], ["Sn", "4h", 0, 0.1668, 0.5], ["Br", "4i", 0.1233, 0, 0.3681], ["Br", "4i", 0.2947, 0, 0.8686], ["Br", "8j", 0.1228, 0.333, 0.3693], ["Br", "8j", 0.213, 0.1693, 0.1312]], "relaxed_in": "r²SCAN+rVV10", "before_relaxation": {"source": "a calculated one from the Alexandria database", "space_group": "C2/m", "cell": {"a": 7.67, "b": 13.34, "c": 14.034, "beta": 90.03}, "sites": [["Sr", "2a", 0, 0, 0], ["Sn", "2d", 0, 0.5, 0.5], ["Sn", "4g", 0, 0.3333, 0], ["Sn", "4h", 0, 0.1667, 0.5], ["Br", "4i", 0.1659, 0, 0.3837], ["Br", "4i", 0.3387, 0, 0.8836], ["Br", "8j", 0.1659, 0.3333, 0.384], ["Br", "8j", 0.1688, 0.1691, 0.1163]]}}, "notes_on_the_results": {"notes": ["DFT reaches this structure both by itself and after a learned potential has taken the relaxation's first steps. No distortion of lower symmetry was looked for, except any that an order of spins or orbitals brings, so the crystal may be unstable against one.", "Through its 6 Br, Sr shares edges with 6 Sn. Through their 6 Br, Sn1 and Sn3 each share edges with 6 Sn. Through its 6 Br, Sn2 shares edges with 3 Sr and 3 Sn.", "The strongest bonds, judged by their lengths, form layers, and the shortest contact between those is Br–Br at 3.88 Å.", "The formation energy is relative to fcc Sr (ferromagnetic in r²SCAN+rVV10, unlike the real metal; the moments lower that metal by about 8 meV per Sr atom), grey Sn and solid Br₂.", "No moments survive from a start with parallel spins.", "Whether the band gap is direct is left open, since the calculated cell is nearly 3 copies of a smaller one, whose bands it folds together."]}, "run_times": {"relaxation_and_ground_state": ["The learned potential PET-MAD, first guess at the structure, which DFT may not use (18 atoms): 11 s on 4 vCPUs (Intel Xeon).", "Our DFT code, r²SCAN+rVV10 single point, 2 runs (18 atoms, 18 k-points, spin-polarised): 8 s each on 16 vCPUs (AMD EPYC).", "Our DFT code, r²SCAN+rVV10 single point (18 atoms, 12 k-points): 10 s on 4 vCPUs (Intel Xeon).", "Our DFT code, r²SCAN+rVV10 relaxation, 4 runs (18 atoms): from 5 s (12 k-points, 2 steps) to 15 s (18 k-points, 6 steps) on 16 vCPUs, summing to 38 s.", "Our DFT code, r²SCAN+rVV10 single point with band energies, 2 runs (18 atoms, 18 k-points): 5 s (bands at 10 k-points) and 6 s (bands at 45 k-points) on 16 vCPUs (AMD EPYC).", "Our DFT code, r²SCAN+rVV10+SOC single point with band energies (18 atoms, 12 k-points, bands at 8 k-points): 24 s on 16 vCPUs (Intel Xeon).", "Together these used 25 vCPU-minutes."]}}